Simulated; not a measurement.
{"formula": "ScMgGa", "space_group": "P6_3/mmc", "property": "orbital make-up of the electronic states", "method": {"name": "r²SCAN, with Löwdin's projections of the states", "program": "our DFT code", "known_error": "In our tests on 61 crystals, our DFT code and VASP agreed within 0.05 eV on a centre and 1 point on a share nine times in ten, but another choice of orbitals often changes a share by 10 to 60% of itself, and typically moves a centre by 0.1 eV, or by 0.3 for an early metal's d and 0.7 for a metal's p."}, "notes": ["Our DFT code projects the states on free atoms' orbitals, made orthogonal by Löwdin's method, and our own script averages over energy, so counts and shares are approximate.", "A shell's centre is the mean energy of the middle 80% of its filled states, over all its element's atoms, and its marks are the means around their 10% and 90% points. Its count includes its share of the bonds, so a formally empty shell has one too.", "Energies are from the Fermi level, and states are counted down to −17 eV. A shell may have gaps between its marks, so its centre is a mean and needn't be a level. Weight in a distant band can pull a mark far out, and the centre too.", "Densities of states are of both spins, and are converged to about 5%, except beside narrow peaks and in dips. Those at the Fermi level are averaged over about 0.1 eV, so beside a steep edge they take in its tail.", "The rest of the states lies in shells that aren't named, such as most elements' outer s, or in no orbital, as between the atoms. Most metals' empty p shells aren't projected on, so their neighbours' counts and shares take in part of that weight.", "The d shell of Sc is wide enough to take in part of the neighbours' states, so its weight in the filled states and at the Fermi level can be too high."], "caution": "The crystal's structure or ground state is in some doubt; see the notes after the results.", "structure": {"cell": {"a": 4.573, "c": 6.481}, "sites": [["Sc", "2a", 0, 0, 0], ["Mg", "2c", "1/3", "2/3", 0.25], ["Ga", "2d", "1/3", "2/3", 0.75]], "relaxed_in": "r²SCAN", "starting_structure": "a calculated one from the Alexandria database"}, "values": {"filled_shells": {"Sc 3d": {"electrons_per_atom": 1.9, "centre_eV": -1.25, "lower_mark_eV": -4.5, "upper_mark_eV": -0.1}, "Ga 4s": {"electrons_per_atom": 1.4, "centre_eV": -6.33, "lower_mark_eV": -7.6, "upper_mark_eV": -3.1}, "Ga 4p": {"electrons_per_atom": 3.3, "centre_eV": -1.91, "lower_mark_eV": -4.1, "upper_mark_eV": -0.4}}, "states_at_the_fermi_level_per_eV_per_atom": 0.6, "mean_states_per_eV_per_atom_in_ranges_from_the_fermi_level": {"−1.5 to 0 eV": 0.68, "−0.3 to 0 eV": 0.8, "0 to 0.3 eV": 0.33, "0 to 1.5 eV": 0.41}, "shares_at_the_fermi_level_percent": {"Sc 3d": 66, "Ga 4p": 25, "the rest": 9}, "states_at_the_fermi_level_per_eV_per_atom_of_its_element": {"Sc 3d": 1.19, "Ga 4s": 0.006, "Ga 4p": 0.45}}, "ground_state": {"method": "r²SCAN", "program": "our DFT code", "energy_above_hull_meV_per_atom": 54, "magnetic_order": "none"}, "notes_on_the_results": {"notes": ["Within 1.5 eV of the Fermi level the density of states, per eV and atom and averaged over about 0.1 eV, is highest (0.85) at −1.10 eV. It stays above half of that from −1.83 to +0.08 eV, which reaches beyond those 1.5 eV. Within 1.5 eV of the Fermi level it is lowest (0.28) at +0.25 eV.", "The remaining notes are on the crystal's structure and ground state.", "The crystal lies 54 meV per atom above another structure of this formula, one from OQMD in space group P6_3/mmc too but with its atoms arranged differently."]}, "run_times": {"this_property": ["Our DFT code, r²SCAN single point with density of states (6 atoms, 486 k-points, 2,890-point k-mesh for the density of states): 20 s on 4 vCPUs (AMD EPYC)."]}}